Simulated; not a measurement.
{"formula": "Rb5NpO6", "space_group": "C2/m", "property": "band gap", "method": {"name": "HSE06, without phonons or spin–orbit coupling, but for the values that name the coupling", "program": "dft", "known_error": "In our three tests on gaps that end in an empty f level, HSE06 without spin–orbit coupling lay 0 to 1.1 eV above the measured optical gap."}, "notes": ["The change that spin–orbit coupling makes to the gap is from HSE06 made self-consistent with it.", "Coordinates of k are in the reciprocal axes of the conventional cell."], "structure": {"cell": {"a": 6.809, "b": 11.644, "c": 6.607, "beta": 110.34}, "sites": [["Rb", "2a", 0, 0, 0], ["Rb", "4g", 0, 0.3308, 0], ["Rb", "4h", 0, 0.1658, 0.5], ["Np", "2d", 0, 0.5, 0.5], ["O", "4i", 0.3216, 0, 0.6905], ["O", "8j", 0.1862, 0.3769, 0.6924]], "relaxed_in": "r²SCAN", "starting_structure": "a calculated one from the Alexandria database"}, "values": {"band_gap_eV": 3.29, "gap_type": "direct", "valence_top_at": "zone-boundary point k = (0.5, 0.5, −0.5)", "conduction_bottom_at": "zone-boundary point k = (0.5, 0.5, −0.5)", "least_direct_gap_eV": 3.29, "band_gap_with_spin_orbit_eV": 2.92, "gap_type_with_spin_orbit": "indirect, but nearly direct", "least_direct_gap_with_spin_orbit_eV": 2.94}, "ground_state": {"method": "r²SCAN", "program": "dft", "energy_above_hull_meV_per_atom": 0, "band_gap_eV": 1.57, "band_gap_with_spin_orbit_eV": 1.26, "magnetic_order": "none"}, "notes_on_the_results": {"notes": ["The conduction bands are as low at the zone-boundary point k = (0, 1, 0.5), to within 0.01 eV."]}, "run_times": {"this_property": ["HSE06 single point with band energies, 2 runs (12 atoms): 27 s (20 k-points, bands at 2 k-points) and 2.2 min (36 k-points, bands at 5 k-points) on 16 vCPUs.", "HSE06+SOC single point with band energies (12 atoms, 20 k-points, bands at 2 k-points): 2.8 min on 16 vCPUs (AMD EPYC).", "Together these used 87 vCPU-minutes."]}}